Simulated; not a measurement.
{"what": "the F 1s, Si 2p and O 1s XPS lines at a defect", "defect": "a dangling bond on Si, backed by three C", "passivant": "F", "place": "0.8 Å into the 4H-SiC from interface 1, the Si face, (0001), of 4H-SiC under SiO₂", "stack": "SiO₂ on the polar faces of 4H-SiC (model 2)", "model": "The clean cell has 280 atoms and is 11.1 × 11.1 Å in the plane. It repeats 15 Å of 4H-SiC and 11 Å of amorphous SiO₂, with no vacuum. In the plane the 4H-SiC has r²SCAN's lattice constant (a = 3.078 Å). The film is one small, fully bonded network of about 2.3 g/cm³, which stands in for the glass. Interface 1 has 11 Si–O bonds to the film, with one C adatom on three Si. Interface 2 has six C–Si and three C–O bonds to the film. The cell is one of 48 networks that were annealed by switching bonds under a model of springs, with eight H atoms on chosen sorts of site. The learned potential PET-MAD relaxed the lowest, and r²SCAN chose among eight for a low energy, a clean gap, a small field in the channel and a usual density. The cell was aged until 47 anneals and pushes with PET-MAD proposed nothing that r²SCAN put 0.01 eV lower. r²SCAN then relaxed its atoms and its period. A real interface has many local structures, and this is only one. The disorder of so small a cell leaves a built-in field of about 0.6 V/nm in the film, in HSE06, which shifts its levels with depth.", "method": "XPS binding energies by ΔSCF in VASP 6.6.1, with plane waves to 420 eV and PAW potentials, in the screened hybrid HSE06, the meta-GGA r²SCAN and the GGA PBEsol, each self-consistent. A binding energy is the total energy with one core electron taken from one atom, less the ground state's, with the atoms held. The valence electrons relax about the hole. The hole is spherical and has no spin, and the other core electrons are frozen, so there are no multiplets, spin–orbit splittings, satellites or widths. The structures were relaxed beforehand in our DFT code's HSE06. The runs have the one k-point (¼, ¼, ¼). The electron leaves the cell, and the hole's periodic images are removed by this study's own solution of Komsa and Pasquarello's model, with the layers' calculated optical permittivities. That leaves a lone hole at its nearest interface, with the thick layer on each side going on for ever, and with any layer of under 8.5 Å between them as it is. No layer has free carriers. The defect has the lowest form that a search found near its site, from starts that were built by rule or proposed by learned potentials. It's named as it was built, and its bonds show what it became. Only a few of the added and near atoms have a hole. Most near ones were picked for a bond to an added atom or for the largest change of their potential in our DFT code, so they aren't typical. Each charge has the spin that a search for lower electronic states found in our DFT code, and keeps it with the hole. Of the charges that stayed at the defect, those given are up to three that HSE06 has lowest as the Fermi level crosses the gap of 4H-SiC, with the one at its top, and the neutral one of a bare O vacancy. None under −4 was tried, and those over +4 only for some impurities and added protons. The defect's own images are removed by that model too, with static permittivities, and its cell is lined up with the clean stack at the far atoms. The PAW files are C, F, H, O and Si_GW. VASP's warning from BRMIX comes once, as a charged cell's run starts from neutral atoms' densities, and is harmless there. Where mixing didn't settle, a run went on by direct minimisation, and any error from FEXCP is that first try's.", "known_errors": "Against measurements, this study's HSE06 values (r²SCAN's at metals) were off on average by 0.32 eV (28.4%) in 55 shifts of atoms at interfaces or defects (with the right sign in 50 of the 51 of 0.3 eV or more), 0.33 eV (12.1%) in 16 shifts between layers (with the right sign in 16 of the 16 of 0.3 eV or more) and 0.42 eV (42% of a typical shift of 1 eV) in 38 lines counted from another element's or from a metal's Fermi level. Our marks are 25% with nine right signs in ten for each of the first two groups, and 0.5 eV for the third. By those, the first misses. Without GeO₂'s values, whose miss led us to change Ge's PAW file, the first group was 0.29 eV (26.6%) off, and the first misses. 49 more measured values have no calculated one. A measured peak's assignment to a bonding is itself often inferred, and some were measured on another shell, as Ga's and Ge's 3d. Of the shifts in the first two groups, Si's 36 were 0.20 eV (10.8%) off; O's 12 were 0.50 eV (32.1%) off. As a test of the frozen core, HSE06's shifts between gas molecules were set against all-electron ΔSCF in PySCF: F 1s was, on average over 9 shifts, 0.05 eV (3%) off, mostly too large; Si 2p was, on average over 5 shifts, 0.26 eV (12%) too large; O 1s was, on average over 15 shifts, 0.02 eV (1%) off. In r²SCAN, a cell of twice the area moved six shifts in three clean stacks by up to 0.04 eV (4% of a shift of 1 eV), and a 4 × 4 mesh of k-points by up to 0.01. A shift between two layers includes this model's interface dipole. Its error can only be judged from the band offsets, which have the functional's own error too. In our DFT code's HSE06 its barrier for holes from 4H-SiC into amorphous SiO₂, at its (0001) face, is 0.59 eV (21%) under the median of 4 laboratories' measurements, which span 1.1 eV. Over this study's defects the size checks average 0.02, 0.03 and 0.07 eV at charges 0, ±1 and ±2 (about 9, 3 and 6% of the initial-state changes), though far-reaching forms have none. At ±3 and ±4, where few have one, the correction for the defect's images averages 0.4 eV (25%). No higher charge has one, so those are the least sure. ", "conventions": "A shift is positive where the binding energy is higher, and counts from a layer's mean line in the clean stack: Si 2p from that of the 4H-SiC and O 1s from that of the amorphous SiO₂. A mean line is that of the layer's regular inner atoms, with their mean initial state and the mean screening of up to three of them. A shift's initial-state part is that of the core's Kohn–Sham level in the ground state, and its final-state part is the rest, which comes from how the hole is screened. Each binding energy is calculated as a difference from the same line in a gas, and put on an absolute scale by the measured F 1s at 694.23 eV in HF (as given in Huang, J. Chem. Theory Comput., 20, 7990, 2024), Si 2p at 107.3 eV in SiH₄ (as given in Ozaki, arXiv:1607.05544, 2016) and O 1s at 539.9 eV in H₂O (as given in Huang, J. Chem. Theory Comput., 20, 7990, 2024). A shift uses no measured value. The valence edge of 4H-SiC is its bulk's, at the layer's middle in the clean stack, in each functional's own bands, and a crystal's includes spin–orbit coupling. Its distance from this cell's last filled level is our DFT code's, with r²SCAN's for PBEsol. A measurement from the Fermi level is higher by that level's height over the edge. An IAO charge is an atom's charge in our DFT code's intrinsic atomic orbitals, in HSE06, without the hole. Atoms keep their numbers in the clean stack. A depth counts from the plane that divides two layers, which an interface's own atoms can lie on either side of. Interface 1 is the Si face, (0001), of 4H-SiC under SiO₂. Interface 2 is the C face, (000-1), of 4H-SiC under SiO₂. Added atoms follow the last. A change is an atom's binding energy with the defect, less its own in the clean stack. Places in Å count from the defect's centre, with z across the layers.", "mean_lines_of_the_clean_stack": [{"line": "Si 2p", "layer": "4H-SiC", "inner_atoms": 60, "of_which_a_hole_counts_in_the_mean": 1, "shift_eV": "the zero", "Si 2p binding energy from the valence edge of 4H-SiC, eV": {"HSE06": 99.23, "r²SCAN": 99.58, "PBEsol": 99.79}, "standard_deviation_of_their_initial_state_shifts_in_PBEsol_eV": 0.13, "slope_of_the_layer's_initial_state_shifts_along_z_in_PBEsol_eV_per_nm": -0.06, "part of the line that is screening by the other layers, in the continuum model, eV": 0.04}, {"line": "Si 2p", "layer": "amorphous SiO₂", "inner_atoms": 13, "of_which_a_hole_counts_in_the_mean": 3, "shift_eV": {"HSE06": 2.64, "r²SCAN": 2.7, "PBEsol": 2.51}, "Si 2p binding energy from the valence edge of 4H-SiC, eV": {"HSE06": 101.86, "r²SCAN": 102.28, "PBEsol": 102.3}, "standard_deviation_of_their_initial_state_shifts_in_PBEsol_eV": 0.21, "slope_of_the_layer's_initial_state_shifts_along_z_in_PBEsol_eV_per_nm": 0.47, "part of the line that is screening by the other layers, in the continuum model, eV": -0.18}, {"line": "O 1s", "layer": "amorphous SiO₂", "inner_atoms": 27, "of_which_a_hole_counts_in_the_mean": 3, "shift_eV": "the zero", "O 1s binding energy from the valence edge of 4H-SiC, eV": {"HSE06": 530.98, "r²SCAN": 531.47, "PBEsol": 531.71}, "standard_deviation_of_their_initial_state_shifts_in_PBEsol_eV": 0.18, "slope_of_the_layer's_initial_state_shifts_along_z_in_PBEsol_eV_per_nm": 0.47, "part of the line that is screening by the other layers, in the continuum model, eV": -0.16}], "the_same_atoms_in_the_clean_stack": [{"atom": "Si166", "place": "0.8 Å into the 4H-SiC from interface 1", "bonds_angstrom": {"H183": 1.467, "C151": 1.878, "C157": 1.88, "C152": 1.89}, "iao_charge": 0.91, "Si 2p shift, eV": {"HSE06": -0.24, "r²SCAN": -0.23, "PBEsol": -0.25}, "parts_of_PBEsol's_shift_eV": {"initial_state": -0.47, "final_state": 0.22}}, {"atom": "O239", "place": "2.5 Å into the amorphous SiO₂ from interface 1", "bonds_angstrom": {"Si190": 1.637, "Si208": 1.642}, "bond_angles_degrees": [124], "iao_charge": -0.92, "O 1s shift, eV": {"HSE06": -0.5, "r²SCAN": -0.5, "PBEsol": -0.51}, "parts_of_PBEsol's_shift_eV": {"initial_state": -0.12, "final_state": -0.39}}], "with_the_defect": [{"charge": "0", "net_spin_moment_mu_B": 0, "Fermi levels at which our DFT code's HSE06 has it lowest of the charges that stayed at the defect, in eV over the valence edge of 4H-SiC where that layer comes nearest, in a gap of 3.13 eV": [0.0, 3.13], "place": "0.1 Å into the 4H-SiC from interface 1", "new_bonds_angstrom": {"Si166–F281": 1.59}, "atoms_with_a_hole": [{"atom": "F281", "which": "added", "place": "0.7 Å into the amorphous SiO₂ from interface 1", "bonds_angstrom": {"Si166": 1.59}, "iao_charge": -0.52, "F 1s binding energy from the valence edge of 4H-SiC, eV": {"HSE06": 684.03, "r²SCAN": 684.6, "PBEsol": 684.71}}, {"atom": "Si166", "which": "bonded to the added F", "place": "0.8 Å into the 4H-SiC from interface 1", "bonds_angstrom": {"F281": 1.59, "C151": 1.856, "C157": 1.86, "C152": 1.869}, "iao_charge": 1.34, "Si 2p shift, eV": {"HSE06": 0.72, "r²SCAN": 0.73, "PBEsol": 0.64}, "parts_of_PBEsol's_shift_eV": {"initial_state": 0.25, "final_state": 0.39}, "change_eV": {"HSE06": 0.96, "r²SCAN": 0.96, "PBEsol": 0.88}, "parts_of_PBEsol's_change_eV": {"initial_state": 0.72, "final_state": 0.16}}, {"atom": "O239", "which": "3.1 Å from the defect's centre", "place": "2.6 Å into the amorphous SiO₂ from interface 1", "bonds_angstrom": {"Si190": 1.632, "Si208": 1.64}, "bond_angles_degrees": [125], "iao_charge": -0.91, "O 1s shift, eV": {"HSE06": -0.62, "r²SCAN": -0.62, "PBEsol": -0.63}, "parts_of_PBEsol's_shift_eV": {"initial_state": -0.31, "final_state": -0.32}, "change_eV": {"HSE06": -0.13, "r²SCAN": -0.12, "PBEsol": -0.12}, "parts_of_PBEsol's_change_eV": {"initial_state": -0.19, "final_state": 0.07}}], "near_atoms_angstrom": {"Si166": [0.04, -0.02, -0.79], "F281": [-0.04, 0.03, 0.79], "C151": [-1.26, 1.22, -1.25], "C157": [-0.36, -1.77, -1.3], "C152": [1.77, 0.43, -1.33], "O233": [1.19, -2.52, 1.03], "O234": [2.11, 1.98, 0.97], "O239": [1.55, -0.17, 2.64], "O256": [-2.88, 0.26, 1.01], "Si169": [2.18, 2.14, -0.65], "Si171": [0.99, -2.9, -0.6], "Si190": [2.15, -1.49, 1.9], "O252": [-1.33, -0.96, 2.91], "Si201": [-2.57, -1.1, 1.88], "Si208": [2.11, 1.36, 2.45], "Si136": [-1.24, 1.21, -3.17], "Si142": [-0.36, -1.78, -3.19], "Si137": [1.77, 0.45, -3.21], "C121": [0.05, -0.03, -3.81]}, "PBEsol's initial-state changes of the near atoms' lines, with no hole, eV": {"Si166 2p": 0.72, "C151 1s": -0.02, "C157 1s": 0.04, "C152 1s": 0.02, "O233 1s": -0.06, "O234 1s": -0.06, "O239 1s": -0.19, "O256 1s": -0.05, "Si169 2p": 0.04, "Si171 2p": 0.04, "Si190 2p": -0.05, "O252 1s": -0.13, "Si201 2p": -0.03, "Si208 2p": -0.07, "Si136 2p": 0.02, "Si142 2p": 0.06, "Si137 2p": 0.05, "C121 1s": 0.05}}], "agreement_of_the_functionals_on_the_changes": {"margin": 0.1, "all methods": {"on_each_atom's_sign": {"agree": 2, "disagree": 0}, "on_each_pair's_order": {"agree": 1, "disagree": 0}}, "r²SCAN against HSE06": {"on_each_atom's_sign": {"agree": 2, "disagree": 0}, "on_each_pair's_order": {"agree": 1, "disagree": 0}, "mean_difference": 0.005, "mean_absolute_difference_as_percent_of_the_mean_size": 0.9, "mean_absolute_difference_in_changes_between_atoms_as_percent_of_their_mean_size": 0.9}, "PBEsol against HSE06": {"on_each_atom's_sign": {"agree": 2, "disagree": 0}, "on_each_pair's_order": {"agree": 1, "disagree": 0}, "mean_difference": -0.035, "mean_absolute_difference_as_percent_of_the_mean_size": 8.3, "mean_absolute_difference_in_changes_between_atoms_as_percent_of_their_mean_size": 8.3}}, "median minutes for one hole on 32 CPUs, with each functional starting from the last one's orbitals": {"PBEsol": 2.8, "r²SCAN": 3.5, "HSE06": 17.2}, "run_times": ["single points of the ground state in VASP, in PBEsol, then r²SCAN, then HSE06, 2 runs (280 atoms): 1,372 to 1,811 s each on 32 vCPUs (AMD EPYC).", "single points with a core hole in VASP, in PBEsol, then r²SCAN, then HSE06, 12 runs (280 atoms): 1,007 to 2,311 s each on 32 vCPUs (AMD EPYC, Intel Xeon)."]}